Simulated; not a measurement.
{"formula": "AgCuIn2S4", "space_group": "I-42m", "property": "point defect", "of": {"defect": "Sr on Ag's site"}, "method": {"name": "HSE06 supercell at one k-point, with the atoms held where r²SCAN left them after a search in PBEsol, and corrected for its size", "program": "VASP 6.6.1, with our DFT code for the band gap and the permittivities, and pydefect 0.10.1 for the correction"}, "notes": ["Only the nearest neighbours are listed, so longer bonds may be left out.", "A shallow level's depth isn't the hybrid's own, since the model takes its mass and permittivity from the study in r²SCAN.", "The remaining notes are on the crystal's structure and ground state.", "r²SCAN puts Cu's and Ag's filled d levels too high, so such a compound's gap is typically 0.6 to 1.1 eV too narrow, and can close."], "caution": "Some of these results are doubtful; see the notes after them.", "values": {"host_band_gap_eV": 1.08, "stable_charges": [1, 0], "transition_levels": [{"charges": "+1/0", "above_valence_band_eV": 1.07, "below_conduction_band_eV": 0.01, "kind": "shallow donor"}]}, "structure": {"cell": {"a": 5.681, "c": 11.296}, "sites": [["Ag", "2a", 0, 0, 0], ["Cu", "2b", 0, 0, 0.5], ["In", "4d", 0, 0.5, 0.25], ["S", "8i", 0.2316, 0.2316, 0.3803]], "relaxed_in": "r²SCAN", "starting_structure": "a calculated one from the Alexandria database"}, "ground_state": {"method": "r²SCAN", "program": "our DFT code", "energy_above_hull_meV_per_atom": 6, "magnetic_order": "none"}, "notes_on_the_results": {"notes": ["Charges from +1 to −1 were calculated, in a supercell of 48 atoms whose images lie 10.6 Å apart. There, at one mean-value k-point, away from Γ, VASP relaxed eleven defect structures with PBEsol, and then, with r²SCAN, the best at each charge that the defect held. A relaxation stops, often at its first step in the second functional, once it is predicted to gain under 4 meV more in the first or 8 meV in the second, and that gain is counted. One that runs out of steps may have up to 50 meV left. The size correction (after Kumagai and Oba) uses a static permittivity of 9.9 to 11.2 by axis, from our DFT code's perturbation theory with r²SCAN. That functional gives this crystal a direct gap of only 0.31 eV, so the permittivity is a rough one, from a coarse k-mesh that avoids the points of high symmetry.", "VASP then ran HSE06 on two of the defect's structures and on the perfect cell, with the atoms held. Those are the states that were stable in r²SCAN or might become so, and the hybrid hasn't tested any other charge. The valence-band top is the perfect cell's highest level, moved by r²SCAN's step from its k-point to the true top, and the gap of 1.1 eV is HSE06's by our DFT code.", "As the Fermi level rises through the gap, the defect's charge goes from +1 to 0. (+1/0) is shallow: no deeper state of its electron was found, and a hydrogen-like model with a calculated band mass of 0.12 free-electron masses binds it by roughly 0.014 eV. No negative state was found to be stable in the gap.", "Counting from the valence-band top, the study from r²SCAN's energies, in the same gap, has (+1/0) shallow, about 0.014 eV from the conduction-band bottom by a hydrogen-like model.", "At a charge of +1, it has 4 S at 2.79 Å, where Ag had 4 S at 2.55 Å.", "In HSE06 some of the charge is in a band at a charge of 0, so that state is left out.", "At a charge of −1 the extra electrons spread widely from each of the search's usual starting structures that settled in PBEsol, whose conduction band lies too low. So four distorted starting structures were relaxed again at a k-point where that band lies 0.58 eV higher. The lowest structure that kept those electrons localised was relaxed in r²SCAN at the usual k-point, and kept them there too.", "These further numbers aren't settled. A state at a charge of 0 isn't counted, since some of the charge is in a band. If it is counted, then by HSE06's own states, at +1 and 0, (+1/0) lies 0.72 eV inside the conduction band. The energy of so spread an electron depends on the cell. At its one k-point, the perfect crystal's lowest empty level lies 1.00 eV above the conduction-band bottom, and the electron gains up to 0.12 eV by exchange with itself."], "on_the_method": {"known_error": "Twenty donors' levels were 0.13 eV from measured ones on average, but the eight deeper than 0.1 eV were 0.3 off and the worst 1.2."}}, "run_times": {"this_property": ["Our DFT code, r²SCAN single point (8 atoms, 75 k-points): 7 s on 4 vCPUs (AMD EPYC).", "Our DFT code, HSE06 single point (8 atoms, 75 k-points): 29 s on 16 vCPUs (AMD EPYC).", "Our DFT code, r²SCAN single point with band energies (8 atoms, 5×5×5 k-mesh, bands at 4 k-points): 8 s on 4 vCPUs (AMD EPYC).", "Our DFT code, r²SCAN DFPT permittivity and Born charges with their ground state (8 atoms, 75 k-points): 9.4 min on 4 vCPUs (AMD EPYC).", "Our DFT code, r²SCAN DFPT Γ-point phonons with their ground state (8 atoms, 75 k-points): 7.6 min on 16 vCPUs (AMD EPYC).", "pydefect, finite-size charge corrections, 12 runs: 2 to 4 s each on 4 vCPUs, summing to 31 s.", "Its runs, timed or not, include those on the perfect crystal, and the semilocal search for the defect's structures."]}}